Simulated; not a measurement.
{"formula": "La4Sn2C", "space_group": "I4/mmm", "property": "Mössbauer parameters", "of": {"nucleus": "119Sn"}, "method": {"name": "r²SCAN", "program": "dft", "known_error": "In our tests its isomer shifts missed 27 measured ones by 0.12 mm/s on average, and its splittings were typically a quarter off, and too large for tin(II)."}, "notes": ["The parameters are for atoms at rest. Velocities are for the γ ray of 23.87 keV. The splitting has the sign of eQVzz, for the excited level's tabulated quadrupole moment Q of −132 mb (Stone, IAEA, INDC(NDS)-0833, 2021).", "The isomer shift is against CaSnO₃ or SnO₂, from the density at the nucleus by a straight line that is fitted to the measured shifts of 27 sites. How well it ranks similar crystals hasn't been tested.", "Spin–orbit coupling is left out, which can move the gradients at and beside Sn. In our tests it moved some heavy elements' by next to nothing, and Bi's in Bi₂Se₃ by over half."], "structure": {"cell": {"a": 5.116, "c": 16.966}, "sites": [["La", "4c", 0, 0.5, 0], ["La", "4e", 0, 0, 0.1643], ["Sn", "4e", 0, 0, 0.361], ["C", "2a", 0, 0, 0]], "relaxed_in": "r²SCAN", "starting_structure": "a calculated one from the Alexandria database"}, "values": {"sites": {"Sn": {"isomer_shift_mm_per_s": 1.85, "quadrupole_splitting_mm_per_s": 0.65, "Vzz_1e21_V_per_m2": -7.9, "asymmetry": 0, "Vzz_axis": "along c (towards a neighbouring La)"}}}, "ground_state": {"method": "r²SCAN", "program": "dft", "energy_above_hull_meV_per_atom": 45, "magnetic_order": "none"}, "notes_on_the_results": {"notes": ["By Löwdin's projections, Sn's valence shell holds 1.44 s and 3.31 p electrons, of which the p orbital along the axis of Vzz holds 1.14 electrons, and the two across it 1.08 each on average. These counts move charge from anions to cations, so they compare only between sites with like neighbours, and to about 0.03 electron. In our tests an imbalance of under 0.2 electron followed the gradient poorly. In a few test crystals an s electron was worth about +3.6 mm/s of shift, and a p electron −0.4."]}, "run_times": {"this_property": ["r²SCAN single point with electric field gradients (7 atoms, 1,944 k-points): 13 s on 16 vCPUs (AMD EPYC).", "r²SCAN single point with electric field gradients (7 atoms, 972 k-points): 12 s on 4 vCPUs (AMD EPYC).", "r²SCAN single point (7 atoms, 392 k-points): 10 s on 4 vCPUs (AMD EPYC).", "Together these used 4.9 vCPU-minutes."]}}